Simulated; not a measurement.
{"formula": "TiCu2P", "space_group": "I4_1/amd", "property": "Bader charges", "method": {"name": "r²SCAN, with Bader's analysis of the density", "program": "our DFT code", "known_error": "In our tests on over 100 crystals, our DFT code's and VASP's mean charges of an element differed by 0.01 e in the median, and by about 0.3 e at most, in perchlorates, where our DFT code's match a calculation with all the electrons."}, "notes": ["A Bader charge is not an oxidation state: in a salt it's usually smaller, and in an alloy it also counts how the atoms share the space.", "Our own script averages the atoms' charges, and gives any maximum of the density on a bond between two like atoms of a non-metal or metalloid to those atoms.", "Electrons between the atoms, as in an electride, count as an atom's unless the density has a maximum there."], "structure": {"origin_choice": 2, "cell": {"a": 3.499, "c": 33.213}, "sites": [["Ti", "8e", 0, 0.25, 0.097], ["Cu", "8e", 0, 0.25, 0.2797], ["Cu", "8e", 0, 0.25, 0.7773], ["P", "8e", 0, 0.25, 0.172]], "relaxed_in": "r²SCAN", "starting_structure": "a calculated one from the Materials Project"}, "values": {"mean_charges_e": {"Ti": 1.4, "Cu": 0.02, "P": -1.45}, "mean_basin_volumes_Å3": {"Ti": 10.2, "Cu": 11.2, "P": 18.3}}, "ground_state": {"method": "r²SCAN", "program": "our DFT code", "energy_above_hull_meV_per_atom": 27, "magnetic_order": "none"}, "run_times": {"this_property": ["Our DFT code, r²SCAN single point with Bader charges (16 atoms, 400 k-points): 45 s on 4 vCPUs (AMD EPYC)."]}}